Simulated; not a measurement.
{"formula": "Ca2Au6GeSi", "space_group": "Pmmn", "property": "plasma frequency and Fermi velocity", "method": {"name": "r²SCAN", "program": "The DFT code and BoltzTraP2 26.3.1", "known_error": "In our tests on 28 metals, its plasma frequencies missed the measured ones by 13% in the median and were mostly too high, most of all in the magnets Fe and FeSn, at 1.7 and 2.6 times the measured."}, "notes": ["BoltzTraP2 interpolated the bands from 10935 irreducible k-points. The sums over the Fermi surface are at 300 K, without spin–orbit coupling. The plasma frequency is Drude's, unscreened. All electrons are taken to have one mean free path λ, which isn't calculated. Correlations that make electrons heavier are left out."], "values": {"plasma_frequency_eV": 4.22, "rms_fermi_velocity_1e5_m_per_s": 6.91, "resistivity_times_mean_free_path_1e-16_ohm_m2": 21.2, "lowest_plasma_frequency_eV": 3.4, "highest_plasma_frequency_eV": 4.79, "resistivity_times_mean_free_path_along_best_axis_1e-16_ohm_m2": 18.5, "resistivity_times_mean_free_path_along_worst_axis_1e-16_ohm_m2": 29.3}, "structure": {"origin_choice": 2, "cell": {"a": 5.652, "b": 8.529, "c": 8.944}, "sites": [["Ca", "4e", 0.25, 0.5036, 0.2339], ["Au", "4e", 0.25, 0.007, 0.629], ["Au", "4f", 0.0044, 0.25, 0.4839], ["Au", "4f", 0.5025, 0.25, 0.02], ["Ge", "2a", 0.25, 0.25, 0.7873], ["Si", "2b", 0.25, 0.75, 0.7562]], "relaxed_in": "r²SCAN", "starting_structure": "a calculated one from the Alexandria database"}, "ground_state": {"method": "r²SCAN", "program": "dft", "energy_above_hull_meV_per_atom": 77, "magnetic_order": "none"}, "notes_on_the_results": {"notes": ["The plasma frequency is 4.79 eV along c, 4.36 along a and 3.40 along b, with a root mean square of 4.22. On their own k-mesh, these sums have 0.31 states per eV and atom at the Fermi level.", "The resistivity times λ is 18.5 × 10⁻¹⁶ Ω m² along c, 18.8 along a and 29.3 along b, with a harmonic mean of 21.2."]}, "run_times": {"this_property": ["r²SCAN single point with band energies, 34 runs (20 atoms, 120 k-points): from 40 s (bands at 236 k-points) to 2.7 min (bands at 729 k-points) on 16 vCPUs, summing to 60 min.", "BoltzTraP2, band interpolation and Boltzmann transport, 5 runs (20 atoms): from 5 s (9 bands, 45 irreducible k-points) to 15 s (10 bands, 1,530 irreducible k-points) on 4 vCPUs (AMD EPYC), summing to 41 s.", "BoltzTraP2, band interpolation and Boltzmann transport, 2 runs (20 atoms, 10 bands): 49 s (4,048 irreducible k-points) and 6.0 min (10,935 irreducible k-points) on 32 vCPUs (AMD EPYC).", "Together these used 20 vCPU-hours."]}}